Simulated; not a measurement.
{"formula": "Ag3VTe4", "space_group": "Pmn2_1", "property": "relaxed structure and formation energy", "method": {"name": "r²SCAN+rVV10", "program": "dft"}, "notes": ["A learned potential took the relaxation's first steps, and DFT finished it. No distortion of lower symmetry was looked for, except any that an order of spins or orbitals brings, so the crystal may be unstable against one.", "The values with spin–orbit coupling rest on a further run, with no atom moved. All the others leave it out.", "The hull is built from a list of measured and predicted phases of these elements, in the same method. Most of those were relaxed by a learned potential and then loosely by DFT, which in a few left the potential's cell as it was.", "In our tests the cohesive energies of 22 transition metals missed by 0.4 eV per atom on average, and a compound carries its elements' errors in proportion.", "A label such as Ag1 counts that element's sites, in the structure's order.", "The formation energy is relative to fcc Ag, bcc V and trigonal Te.", "r²SCAN+rVV10 puts Cu's and Ag's filled d levels too high, so such a compound's gap is typically 0.6 to 1.1 eV too narrow, and can close."], "caution": "Some of these results are doubtful; see the notes after them.", "structure": {"cell": {"a": 8.618, "b": 7.554, "c": 7.394}, "sites": [["Ag", "2a", 0, 0.153, 0], ["Ag", "4b", 0.2493, 0.3245, 0.494], ["V", "2a", 0, 0.8243, 0.5118], ["Te", "2a", 0, 0.1346, 0.6284], ["Te", "2a", 0, 0.8262, 0.175], ["Te", "4b", 0.2395, 0.6685, 0.6235]], "relaxed_in": "r²SCAN+rVV10", "before_relaxation": {"source": "a calculated one from the Alexandria database", "space_group": "Pmn2_1", "cell": {"a": 8.777, "b": 7.675, "c": 7.449}, "sites": [["Ag", "2a", 0, 0.1544, 0], ["Ag", "4b", 0.2488, 0.3265, 0.495], ["V", "2a", 0, 0.8257, 0.5097], ["Te", "2a", 0, 0.1341, 0.6255], ["Te", "2a", 0, 0.8262, 0.1723], ["Te", "4b", 0.2376, 0.6713, 0.6214]]}}, "values": {"formation_energy_eV_per_atom": -0.089, "energy_above_hull_meV_per_atom": 161, "cohesive_energy_eV_per_atom": 3.15, "band_gap_eV": 0.21, "gap_is_direct": false, "least_direct_gap_eV": 0.45, "density_g_per_cm3": 6.11, "volume_Å3_per_atom": 30.09, "magnetic_order": "none", "formation_energy_with_spin_orbit_eV_per_atom": -0.083, "band_gap_with_spin_orbit_eV": 0.2, "least_direct_gap_with_spin_orbit_eV": 0.45, "dimensions_of_bonding": 3, "is_polar": true, "nearest_neighbours_Å": {"V–Te": 2.49, "Ag–Te": 2.74}, "neighbours": {"Ag1": "4 Te (1 at 2.75, 2 at 2.77 and 1 at 2.79 Å) [AgTe₄ tetrahedron, angles 106 to 115°]", "Ag2": "4 Te (1 at 2.74, 2 at 2.77 and 1 at 2.78 Å) [AgTe₄ tetrahedron, angles 103 to 117°]", "V": "4 Te (1 at 2.49, 1 at 2.50 and 2 at 2.52 Å) [VTe₄ tetrahedron]", "Te1": "1 V at 2.50 Å and 3 Ag (1 at 2.75 and 2 at 2.77 Å)", "Te2": "1 V at 2.49 Å and 3 Ag (2 at 2.78 and 1 at 2.79 Å)", "Te3": "1 V at 2.52 Å and 3 Ag (1 at 2.74 and 2 at 2.77 Å)"}, "lowest_mixture_of_other_formulas": [{"formula": "Ag2Te", "space_group": "P2_1/c", "share_of_atoms": 0.562, "formation_energy_eV_per_atom": -0.081, "structure_is_from": "the Materials Project"}, {"formula": "VTe2", "space_group": "Pa-3", "share_of_atoms": 0.375, "formation_energy_eV_per_atom": -0.547, "structure_is_by_analogy": true}, {"formula": "Te", "share_of_atoms": 0.062}], "energy_above_that_mixture_meV_per_atom": 161}, "notes_on_the_results": {"notes": ["With a gap as narrow as this crystal's, r²SCAN+rVV10 can put the wrong valley lowest, as it does in Ge.", "Through its 4 Te, each Ag shares corners with 8 Ag (Ag–Te–Ag 98 to 111°) and 4 V. Through its 4 Te, V shares corners with 12 Ag.", "Another structure of this formula, one built by analogy with a form of Cu₃VTe₄, in space group P-43m, lies 56 meV per atom below the crystal. That structure has a formation energy of −0.145 eV per atom and 31.5 Å³ per atom, and is listed with 8 atoms in its primitive cell. On its own mesh of k-points, that structure's gap is 0.7 eV in r²SCAN+rVV10 (a full calculation, which looks between those k-points, may find it up to 1 eV narrower, or closed).", "No lower state came from starting with parallel spins.", "The band gap is indirect, from the zone-boundary point k = (0, 0.5, 0) to the zone-boundary point k = (0.5, 0.5, 0.5). The least direct gap lies at the zone-boundary point k = (0, 0.5, 0). Here k is in the reciprocal axes of the conventional cell."], "on_the_method": {"known_error": "On compounds with a large volume per atom in our tests, it missed measured formation enthalpies by 0.06 eV per atom and volumes by 1.7% on average. Its competing phases and elements may have used any of our builds. Put on one zero, their energies agreed within 0.13 meV per atom in nine of ten, but about one magnetic run in fifty ended in another state."}}, "run_times": {"relaxation_and_ground_state": ["The learned potential PET-OMat, first guess at the structure, which DFT may not use (16 atoms): 7 s on 4 vCPUs (Intel Xeon).", "r²SCAN+rVV10 single point, 3 runs (16 atoms): from 25 s (36 k-points, light settings) to 64 s (3×3×3 k-mesh, spin-polarised) on 4 vCPUs (Intel Xeon), summing to 2.0 min.", "r²SCAN+rVV10 single point, 3 runs (16 atoms): from 10 s (96 k-points) to 12 s (128 k-points) on 16 vCPUs (AMD EPYC), summing to 33 s.", "r²SCAN+rVV10 relaxation (16 atoms, 36 k-points, 6 steps): 13 s on 16 vCPUs (AMD EPYC).", "r²SCAN+rVV10 single point with band energies, 2 runs (16 atoms, 54 k-points): 23 s (bands at 29 k-points) and 32 s (bands at 75 k-points) on 16 vCPUs.", "r²SCAN+rVV10+SOC single point with band energies (16 atoms, 36 k-points, bands at 12 k-points): 1.7 min on 16 vCPUs (Intel Xeon).", "Together these used 63 vCPU-minutes."]}}